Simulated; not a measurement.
{"formula": "MgV2Rh3Sb3", "space_group": "Cc", "property": "refractive index and optical absorption", "method": {"name": "r²SCAN by independent particles, moved to HSE06's gap, without excitons, local fields, phonons or spin–orbit coupling", "program": "dft"}, "notes": ["The onsets share the error of HSE06's gap. In our tests on 13 compounds of Ru, Rh or Os without moments, to which it gave under 2.3 eV, HSE06's gap was always wider than the measured one, by 0.35 eV on average.", "Coordinates of k are in the reciprocal axes of the conventional cell."], "caution": "Some of these results are doubtful; see the notes after them.", "structure": {"cell": {"a": 7.439, "b": 12.838, "c": 7.46, "beta": 109.75}, "sites": [["Mg", "4a", 0, 0.0848, 0], ["V", "4a", 0.0016, 0.2507, 0.5075], ["V", "4a", 0.0066, 0.4163, 0.0076], ["Rh", "4a", 0.3617, 0.4041, 0.1123], ["Rh", "4a", 0.3724, 0.2395, 0.64], ["Rh", "4a", 0.3972, 0.0838, 0.1394], ["Sb", "4a", 0.2462, 0.0777, 0.7602], ["Sb", "4a", 0.2499, 0.2453, 0.2625], ["Sb", "4a", 0.2622, 0.4187, 0.7458]], "relaxed_in": "r²SCAN", "starting_structure": "a calculated one from the Open Quantum Materials Database"}, "values": {"refractive_index_at_long_wavelengths": 4.35, "electronic_permittivity": 18.9, "refractive_index_at_589_nm": 5.57, "refractive_index_at_589_nm_by_polarisation": {"at 32° from c": 5.43, "along b": 5.52, "at 52° from a": 5.74}, "birefringence_at_long_wavelengths": 0.031, "birefringence_at_589_nm": 0.315, "abbe_number": null, "onset_of_direct_absorption_at_1_per_μm_eV": 1.43, "onset_above_band_gap_eV": 0.24, "onset_of_direct_absorption_at_10_per_μm_eV": 1.72, "direct_absorption_at_589_nm_per_μm": 40, "efficiency_of_an_ideal_solar_cell_0.5_μm_thick_by_direct_absorption_percent": 26.8}, "ground_state": {"method": "r²SCAN", "program": "dft", "energy_above_hull_meV_per_atom": 0, "magnetic_order": "none"}, "notes_on_the_results": {"notes": ["The shift to HSE06's gap, of 0.63 eV, is probably set by d or f levels. It would then be false for the other transitions, and this spectrum far from the real one.", "Every transition is moved up by 0.63 eV, which makes the least direct gap 1.19 eV, as in HSE06. That is also its band gap, to within 0.02 eV.", "The transition across r²SCAN's least direct gap, at the zone-boundary point k = (0, 1, 0), is weak: its Kane energy 2|p|²/m is 0.03 eV, as a mean over polarisations. The first transition at that point whose mean Kane energy is 1 eV or more lies 1.40 eV higher.", "Some polarisation reaches 1 per μm at 1.39 eV, and at 1.50 eV all of them do, a spread of 0.11 eV. The first polarisation lies at 4° from a and the last at 31° from c, 75° apart.", "Up to 8 eV, the mean ε₂, smoothed by 0.1 eV, has peaks of 26 at 2.7 eV and 11 at 5.8 eV.", "Light of 589 nm lies above the direct gap, so the index there is the real part of a complex one, which we haven't tested and which can change fast with the wavelength. The mean index doesn't rise from 656 nm to 486, where it is 5.95 and 4.99, so it has no Abbe number.", "Sunlight (AM1.5G) offers 40.8 mA/cm² above the band gap of 1.18 eV, of which a film 500 nm thick on a mirror, with no reflection at its front, absorbs 32.9. With only the radiative loss of a perfect absorber with that gap, a film's efficiency would be 26.8%. That is as uncertain as the absorption near the edge.", "The shift exceeds the gap that it corrects, so the strength of the absorption near the edge is uncertain. If p, d or f levels of Sb form a band edge, spin–orbit coupling mixes them, which can brighten a weak or forbidden transition, though not one that parity forbids, and can shrink the spread between polarisations.", "The remaining notes are on the crystal's structure and ground state.", "Without spin–orbit coupling, a narrow gap in r²SCAN of a compound of Sb, Te, Hg or Tl can be too wide as well as too narrow."], "on_the_method": {"known_error": "In our test on pyrite, in which so large a shift was set by d levels, this method put the edge of absorption over 1 eV too high."}}, "run_times": {"this_property": ["HSE06 single point with band energies (18 atoms, 60 k-points, bands at 7 k-points): 68 s on 16 vCPUs (AMD EPYC).", "r²SCAN single point with independent-particle optics (18 atoms, 96 k-points, 24-point k-mesh for the optics, 248 bands, k·p interpolation between the k-points): 35 s on 16 vCPUs (AMD EPYC).", "r²SCAN single point with independent-particle optics (18 atoms, 96 k-points, 1 k-point for the optics, 75 empty bands): 27 s on 16 vCPUs (AMD EPYC).", "Together these used 35 vCPU-minutes."]}}